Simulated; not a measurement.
{"formula": "Ti2Co21B6", "space_group": "Fm-3m", "property": "magnetic ground state among collinear orders", "method": {"name": "r²SCAN", "program": "dft", "known_error": "On metals of V to Ni other than oxides and halides in our tests, it told rightly whether a magnet has a net moment or is an antiferromagnet in 82 of 96, made strong magnets' net moments 14% too large on average, and gave moments to 13 of 22 that have no magnetic order. Its competing phases and elements may have used one too. Put on one zero, their energies agreed within 0.13 meV per atom in nine of ten, but about one magnetic run in fifty ended in another state."}, "notes": ["The moments are spins alone, and a site's is that within a sphere whose radius is about 0.4 of its atom's shortest bond.", "A label such as Co1 counts that element's sites, in the structure's order.", "Moments that are too large can reverse the polarisation's sign, as they do in iron.", "r²SCAN puts the magnetic metals Cr, Fe and Co too low in energy beside many of their compounds, so one that has been made can seem unstable, most of all where that element is among its competing phases.", "In our tests r²SCAN made most magnetic metals' net moments too large, a few by over half. A weak moment can be several times too large, and even a large one may not be real."], "caution": "Some of these results are doubtful; see the notes after them.", "values": {"magnetic_order": "ferromagnetic", "kind_of_order_is_decided_in_this_method": true, "net_moment_μB_per_formula_unit": 25.6, "magnetisation_T": 1.06, "site_moments_μB": {"Ti": -0.41, "Co1": 2.11, "Co2": 0.91, "Co3": 1.63, "B": -0.09}, "spin_polarisation_at_fermi_level_percent": -47, "list_of_orders": [{"order": "parallel spins", "energy_meV_per_magnetic_atom": 0}, {"order": "spins opposed in none of the Co3–Co3 pairs at 2.31 Å, none of the Co2–Co2 pairs at 2.45 Å and all of the Co1–Co3 pairs at 2.53 Å", "energy_meV_per_magnetic_atom": 20}, {"order": "spins opposed in none of the Co3–Co3 pairs at 2.31 Å, half of the Co2–Co2 pairs at 2.45 Å and half of the Co1–Co3 pairs at 2.53 Å", "energy_meV_per_magnetic_atom": 74}, {"order": "spins opposed in all of the Co3–Co3 pairs at 2.31 Å, none of the Co2–Co2 pairs at 2.45 Å and half of the Co1–Co3 pairs at 2.53 Å (0.5 to 1.9 μB on Co)", "energy_meV_per_magnetic_atom": 134}]}, "structure": {"cell": {"a": 10.417}, "sites": [["Ti", "8c", 0.25, 0.25, 0.25], ["Co", "4a", 0, 0, 0], ["Co", "32f", 0.3823, 0.3823, 0.3823], ["Co", "48h", 0, 0.1715, 0.1715], ["B", "24e", 0.2747, 0, 0]], "relaxed_in": "r²SCAN", "starting_structure": "a calculated one from the Materials Project"}, "ground_state": {"method": "r²SCAN", "program": "dft", "energy_above_hull_meV_per_atom": 50}, "notes_on_the_results": {"notes": ["By their coarse meshes of k-points, the list's energies can be several meV off.", "The polarisation is averaged over about 0.1 eV, and is negative since it favours the minority spin.", "The opposed moments on Ti are too small to count in the order's name, and over 0.5 μB they would make it ferrimagnetic.", "This is the lowest state found from 11 collinear starts. The list's distances and energies, per Co, are from rougher runs with fewer k-points, on the structure relaxed from parallel spins. With the two compared states relaxed and with the full k-points, the best other state lies 19.2 meV per Co higher. The list leaves out further states, from +95 up."]}}